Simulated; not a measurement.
{"formula": "ZnCo2O4", "space_group": "Fd-3m", "property": "the optical frequencies, with the atoms that move in each", "method": {"name": "lattice dynamics at Γ, starting from the crystal as relaxed in r²SCAN", "program": "our DFT code", "run_in": "r²SCAN", "as_run": ["Our DFT code calculated the vibrations at Γ by perturbation theory in r²SCAN, for the relaxed crystal."], "in_general": "The harmonic frequencies at the zone centre of the primitive cell are calculated in the ground state's own method and magnetic order, for a metal or an insulator. They leave out the longitudinal shift, anharmonicity and the rest of the zone, so they can't show that a crystal is stable. Against 15 or more crystals' measurements, r²SCAN's and HSE06's highest frequency was typically 2 or 3% off, more if soft. Our DFT code gives the force constants, or VASP the forces on displaced atoms, from which our own scripts take them. The scripts impose the crystal's symmetry and the acoustic sum rule, and find the modes."}, "notes": ["Our DFT code calculated the vibrations at Γ by perturbation theory in r²SCAN, for the relaxed crystal."], "values": {"lowest_optical_vibration_at_Γ_in_cm⁻¹": 184, "highest_vibration_at_Γ_without_the_longitudinal_shift_in_cm⁻¹": 725}, "structure": {"origin_choice": 2, "cell": {"a": 8.06}, "sites": [["Zn", "8a", 0.125, 0.125, 0.125], ["Co", "16d", 0.5, 0.5, 0.5], ["O", "32e", 0.2641, 0.2641, 0.2641]], "relaxed_in": "r²SCAN", "starting_structure": "a calculated one from the Materials Project"}, "notes_on_the_results": {"notes": ["Optical vibrations at Γ in cm⁻¹, each with the element that has the largest share of its kinetic energy: 184 (×3, 95% Zn), 203 (×3, 64% Zn), 245 (×3, 76% Co), 375 (×2, 98% Co), 395 (×3, 83% Co), 468 (×3, 100% O), 484 (100% Co), 498 (×2, 100% O), 530 (×3, 76% O), 533 (×2, 98% O), 533 (×3, 97% O), 580 (×3, 70% O), 633 (×3, 98% O), 665 (×3, 85% O), 700 (100% O), 725 (100% O). In a polar crystal these are the transverse frequencies.", "Each element's frequency in cm⁻¹, if one of its atoms moved in every primitive cell, all in step, with the other atoms held, as a root mean square over sites and directions: Zn 218, Co 384 and O 552. The root mean square of all the frequencies at Γ, with the three acoustic ones as zero, is 472 cm⁻¹."]}, "run_times": {"this_calculation": ["Our DFT code, r²SCAN DFPT Γ-point phonons with their ground state (14 atoms, 5×5×5 k-mesh): 46 s on 16 vCPUs (Intel Xeon)."]}}